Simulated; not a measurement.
{"formula": "SnGe", "space_group": "F-43m", "property": "core-level shift in X-ray photoemission", "of": {"line": "Sn 3d", "reference": "white tin, in space group 141"}, "method": {"name": "r²SCAN without spin–orbit coupling, with a core electron taken out of one atom in a supercell of 32 atoms, and the valence electrons relaxed (ΔSCF). Our own script subtracts the reference crystal's result", "program": "VASP 6.6.1", "known_error": "In our tests on 43 lines of metals it missed the measured shifts by 0.3 eV on average, and Pd's and Pt's in intermetallics were about 0.6 too high."}, "notes": ["A positive shift is a higher binding energy than the reference's. The initial-state part is from the level's depth in the ground state, and the screening part is positive where the hole is screened less well than in the reference. Satellites, vibrations and surfaces are left out.", "The level's depth is from the crystal's own cell, and the screening part from two runs of the supercell with the same settings, with the hole and without. There the hole's atom is a species of its own, and the others may have softer PAW files.", "The reference was calculated at its measured structure.", "The remaining notes are on the crystal's structure and ground state.", "r²SCAN puts grey tin, the reference for Sn, about 0.1 eV per atom too far below white tin, the metal (against the real difference in Mehl et al., arXiv:2010.07168). So a metal's formation energy can be about 0.1 eV too high for each Sn atom, as our fit to measured intermetallics also finds, with a wide scatter. That changes its energy above the hull only where elemental Sn is a competing phase."], "caution": "Some of these results are doubtful; see the notes after them.", "values": {"binding_energy_from_the_fermi_level_eV": 485.31, "binding_energy_shift_eV": 0.41, "initial_state_part_eV": 0.14, "screening_part_eV": 0.27, "counted_from": "the Fermi level", "reference_counted_from": "the Fermi level"}, "structure": {"cell": {"a": 6.129}, "sites": [["Sn", "4a", 0, 0, 0], ["Ge", "4c", 0.25, 0.25, 0.25]], "relaxed_in": "r²SCAN", "starting_structure": "a calculated one from the Alexandria database"}, "ground_state": {"method": "r²SCAN", "program": "our DFT code", "energy_above_hull_meV_per_atom": 30, "magnetic_order": "none"}, "notes_on_the_results": {"notes": ["The crystal has too few states at the Fermi level to take the hole's electron, so the supercell is left charged, with no correction for that. The energies may be too low by 0.1 to 0.3 eV.", "The remaining notes are on the crystal's structure and ground state.", "Only estimates put some other structures of this formula higher, so one may still be lower. They rest partly on a stored DFT result in our DFT code's r²SCAN+rVV10, shifted by a fit to the scale of our DFT code's r²SCAN, and partly on a structure that a learned potential relaxed, and DFT didn't.", "The ground state's bands, in r²SCAN, touch or overlap only slightly, and that functional can close a real gap."]}, "run_times": {"this_property": ["VASP, r²SCAN ground state with its core levels, 2 runs (2 atoms): 29 s (15×15×15 k-mesh) and 51 s (4,320 k-points) on 16 vCPUs (AMD EPYC).", "VASP, r²SCAN ΔSCF core-level binding energy from a ground state and a core-hole run, 3 runs (32 atoms, 3×3×3 k-mesh): 1.9 to 2.8 min each on 16 vCPUs (AMD EPYC), summing to 7.4 min.", "Together these used 2.3 vCPU-hours.", "Its runs, timed or not, include those on its reference."]}}